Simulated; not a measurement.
{"formula": "Nb3C2S", "space_group": "P6_3/mmc", "property": "relaxed structure and formation energy", "method": {"name": "r²SCAN", "program": "dft", "known_error": "On alloys and other crystals with few anions or none in our tests, it missed measured formation enthalpies by 0.05 eV per atom and volumes by 1.5% on average. Its competing phases and elements may have used any of our builds. Put on one zero, their energies agreed within 0.13 meV per atom in nine of ten, but about one magnetic run in fifty ended in another state."}, "notes": ["A learned potential took the relaxation's first steps, and DFT finished it. No distortion of lower symmetry was looked for, except any that an order of spins or orbitals brings, so the crystal may be unstable against one.", "The hull is built from a list of measured and predicted phases of these elements, in the same method. Most of those were relaxed by a learned potential and then loosely by DFT, which in a few left the potential's cell as it was.", "In our tests the cohesive energies of 22 transition metals missed by 0.4 eV per atom on average, and a compound carries its elements' errors in proportion.", "The states at the Fermi level are averaged over about 0.1 eV.", "A label such as Nb1 counts that element's sites, in the structure's order.", "The formation energy is relative to bcc Nb, graphite and orthorhombic S₈.", "Our list of phases has no other structure of this formula, so none was compared."], "structure": {"cell": {"a": 3.194, "c": 17.262}, "sites": [["Nb", "2a", 0, 0, 0], ["Nb", "4f", "1/3", "2/3", 0.1459], ["C", "4f", "1/3", "2/3", 0.575], ["S", "2b", 0, 0, 0.25]], "relaxed_in": "r²SCAN", "before_relaxation": {"source": "a calculated one from the Open Quantum Materials Database", "space_group": "P6_3/mmc", "cell": {"a": 3.199, "c": 17.443}, "sites": [["Nb", "2a", 0, 0, 0], ["Nb", "4f", "1/3", "2/3", 0.1456], ["C", "4f", "1/3", "2/3", 0.5748], ["S", "2b", 0, 0, 0.25]]}}, "values": {"formation_energy_eV_per_atom": -0.804, "energy_above_hull_meV_per_atom": 69, "cohesive_energy_eV_per_atom": 7.05, "band_gap_eV": 0.0, "states_at_fermi_level_per_eV_per_atom": 0.36, "unenhanced_sommerfeld_coefficient_mJ_per_K2_per_mol_of_atoms": 0.84, "density_g_per_cm3": 7.29, "volume_Å3_per_atom": 12.71, "magnetic_order": "none", "dimensions_of_bonding": 3, "is_polar": false, "nearest_neighbours_Å": {"Nb–C": 2.21, "Nb–S": 2.58}, "neighbours": {"Nb1": "6 C at 2.25 Å and 12 Nb (6 at 3.12 and 6 at 3.19 Å) [NbC₆ octahedron]", "Nb2": "3 C at 2.21 Å, 3 S at 2.58 Å and 9 Nb (3 at 3.12 and 6 at 3.19 Å) [NbC₃S₃ octahedron, angles 77 to 95°]", "C": "6 Nb (3 at 2.21 and 3 at 2.25 Å)", "S": "6 Nb at 2.58 Å"}, "lowest_mixture_of_other_formulas": [{"formula": "Nb6C5", "space_group": "P3_112", "share_of_atoms": 0.713, "formation_energy_eV_per_atom": -0.702, "structure_is_by_analogy": true}, {"formula": "Nb2S3", "space_group": "P6_322", "share_of_atoms": 0.278, "formation_energy_eV_per_atom": -1.341, "structure_is_from": "our own calculations"}, {"formula": "C", "share_of_atoms": 0.009}], "energy_above_that_mixture_meV_per_atom": 69}, "notes_on_the_results": {"notes": ["Through its 6 C, Nb1 shares edges with 12 Nb, and corners with 6 Nb (Nb–C–Nb 178°). Through its 3 C and 3 S, Nb2 shares a face with 1 Nb, edges with 9 Nb, and corners with 9 Nb (Nb–C/S–Nb 138 to 178°).", "No lower state came from starting with parallel or opposed spins."]}, "run_times": {"relaxation_and_ground_state": ["The learned potential PET-MAD, first guess at the structure, which DFT may not use (12 atoms): 10 s on 4 vCPUs (Intel Xeon).", "r²SCAN single point, 10 runs (12 atoms): from 7 s (242 k-points, light settings) to 15 s (242 k-points, spin-polarised, light settings) on 4 vCPUs (AMD EPYC), summing to 96 s.", "r²SCAN single point, 2 runs (24 atoms, 144 k-points, spin-polarised, light settings): 16 to 22 s each on 16 vCPUs.", "r²SCAN relaxation, 2 runs (12 atoms): 8 s (432 k-points, 8 steps) and 13 s (768 k-points, 4 steps) on 16 vCPUs.", "r²SCAN single point with band energies (12 atoms, 432 k-points, bands at 153 k-points): 9 s on 16 vCPUs (Intel Xeon).", "Together these used 25 vCPU-minutes."]}}